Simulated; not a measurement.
{"formula": "TmCoSn", "space_group": "Pnma", "property": "electric field gradients and quadrupole couplings", "method": {"name": "r²SCAN", "program": "our DFT code", "known_error": "In our tests on 74 crystals, none a known magnet or with a U, 83 quadrupole couplings lay typically 10% from the measured ones, but small ones can be far off, and in four salts with nearly degenerate d orbitals Fe's Mössbauer splittings were mostly 1.6 to 3 times too large."}, "notes": ["The gradients are for atoms at rest. Vzz is the tensor's principal value of largest size. A coupling is the size of eQVzz/h, for the isotope's tabulated quadrupole moment Q (Stone, IAEA, INDC(NDS)-0833, 2021).", "Spin–orbit coupling is left out, which can move the gradients at and beside Sn. In our tests it moved some heavy elements' by next to nothing, and Bi's in Bi₂Se₃ by over half.", "The gradients are those of the magnetic state, whose order, uneven filling of the orbitals or slight distortion can give a site a gradient or an asymmetry that the structure's symmetry forbids. Where it makes a site's atoms differ, the largest is given. An NQR line leaves out the hyperfine field of that order, which would split it.", "In our tests on five metals of lanthanides with 4f in the core, each relaxed in both codes, our DFT code's and VASP's gradients at atoms other than the lanthanide and Pt differed by up to a quarter, and small ones and their asymmetries by more.", "Any hyperfine field from the 4f moments of Tm is left out.", "The remaining notes are on the crystal's structure and ground state.", "Tm is calculated as trivalent, with its 4f electrons held in the core, so their moment and levels are left out. Its PAW file is pslibrary's, regenerated with an added f projector that was set by agreement with VASP.", "r²SCAN puts the magnetic metals Cr, Fe and Co too low in energy beside many of their compounds, so one that has been made can seem unstable, most of all where that element is among its competing phases.", "The ground state's values with spin–orbit coupling are our DFT code's without it, plus the changes that VASP finds in r²SCAN, since our DFT code can't add it with our PAW files that hold 4f electrons in the core.", "r²SCAN can give a metal moments that are too large, or that the real one lacks, and can choose the wrong order."], "caution": "Some of these results are doubtful; see the notes after them.", "values": {"sites": {"Tm": {"Vzz_1e21_V_per_m2": null}, "Co": {"Vzz_1e21_V_per_m2": 4.12, "asymmetry": 0.48, "Vzz_axis": "at 90° to its shortest bond (to Sn)", "isotope": "59Co", "quadrupole_coupling_size_MHz": 41.8, "highest_NQR_line_MHz": 8.75}, "Sn": {"Vzz_1e21_V_per_m2": 6.09, "asymmetry": 0.46}}}, "structure": {"cell": {"a": 7.197, "b": 4.545, "c": 7.403}, "sites": [["Tm", "4c", 0.0227, 0.25, 0.2146], ["Co", "4c", 0.3418, 0.25, 0.9345], ["Sn", "4c", 0.2118, 0.25, 0.6024]], "relaxed_in": "r²SCAN", "starting_structure": "a calculated one from the Materials Project"}, "ground_state": {"method": "r²SCAN", "program": "our DFT code", "energy_above_hull_meV_per_atom": 14, "magnetic_order_without_4f_moments": "antiferromagnetic"}, "notes_on_the_results": {"notes": ["In 10²¹ V/m², Vzz comes out as −8.6 (asymmetry 0.58) at Tm. That isn't given as a value, since the 4f electrons are frozen as a round shell, which leaves out their own gradient.", "By Löwdin's projections, Co's d orbitals hold 7.83 electrons, and dxy + dx²−y² − (dxz + dyz)/2 − dz² is +0.07, with z along the axis of Vzz. These counts move charge from anions to cations, so they compare only between sites with like neighbours, and to about 0.03 electron. A positive imbalance makes Vzz more positive, but uneven p orbitals, which aren't counted, often outweigh it.", "At Sn, a coarser mesh of k-points may change the gradient by up to a quarter, or by 0.04 × 10²¹ V/m² where it is small.", "The remaining notes are on the crystal's structure and ground state.", "Learned potentials relaxed some other structures of this formula and put them higher, and DFT didn't calculate them, so one may still be lower.", "A non-collinear magnetic order, of which none was calculated, is likely to be lower."]}, "run_times": {"this_property": ["Our DFT code, r²SCAN single point with electric field gradients, 2 runs (12 atoms, spin-polarised): 64 s (350 k-points) and 2.2 min (770 k-points) on 16 vCPUs (AMD EPYC).", "Our DFT code, r²SCAN single point (12 atoms, 350 k-points, spin-polarised): 80 s on 16 vCPUs (AMD EPYC).", "Together these used 74 vCPU-minutes."]}}